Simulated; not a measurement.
{"formula": "Ca2Nb3O8", "space_group": "C2/m", "property": "effective masses", "method": {"name": "r²SCAN without spin–orbit coupling or phonons, as the bare bands' conductivity masses, averaged over each edge's carriers at 300 K", "program": "The DFT code and BoltzTraP2 26.3.1", "known_error": "Our tests don't cover masses that fail their checks, or that are from a gap under 0.1 eV."}, "notes": ["The remaining notes are on the crystal's structure and ground state.", "r²SCAN can choose the wrong magnetic order, or give one to a crystal that really has none."], "caution": "Some of these results are doubtful; see the notes after them.", "values": {"electron_mass_mₑ": null, "hole_mass_mₑ": null}, "structure": {"cell": {"a": 11.697, "b": 6.112, "c": 5.213, "beta": 111.8}, "sites": [["Ca", "4i", 0.268, 0, 0.8267], ["Nb", "2a", 0, 0, 0], ["Nb", "4h", 0, 0.2837, 0.5], ["O", "4i", 0.0976, 0, 0.4156], ["O", "4i", 0.3826, 0, 0.5625], ["O", "8j", 0.1077, 0.2241, 0.8982]], "relaxed_in": "r²SCAN", "starting_structure": "a calculated one from the Open Quantum Materials Database"}, "ground_state": {"method": "r²SCAN", "program": "dft", "energy_above_hull_meV_per_atom": 103, "magnetic_order": "antiferromagnetic"}, "notes_on_the_results": {"notes": ["Carrier masses, by BoltzTraP2 on the DFT code's bands in r²SCAN without spin–orbit coupling, whose gap is 0.08 eV. They are averaged over the carriers in all of a band edge's valleys at 300 K, with one relaxation time, and over magnetic domains. The figures in these notes are only a guide, and aren't given as values.", "Electrons: 1.05 mₑ at 8° from c, 1.29 along b and 2.15 at 8° from the normal to the bc plane, with a harmonic mean of 1.36. Their density-of-states mass, with all bands and valleys, is 1.35 mₑ. At the edge's own wavevector, the next band of its spin lies 0.67 eV higher. Among the states within 0.1 eV of the edge, that vertical distance falls to about 0.50 eV.", "Holes: 1.81 mₑ along b, 4.05 along c and 21.8 normal to the bc plane, with a harmonic mean of 3.54. Their density-of-states mass, with all bands and valleys, is 7.15 mₑ. At the edge's own wavevector, the next band of its spin lies 0.57 eV lower. Among the states within 0.1 eV of the edge, that vertical distance falls to about 0.32 eV.", "The magnetic cell is twice as large as the crystal's primitive cell. That folds the bands, so the next band can be the same one, brought from another wavevector.", "With a gap under 0.1 eV the masses are unsure, since a slight error in the levels could close it, or change a light mass greatly.", "The remaining notes are on the crystal's structure and ground state.", "Without a U, the gap in r²SCAN of a compound with moments on an open d shell can be several times too narrow."]}, "run_times": {"this_property": ["r²SCAN single point with band energies, 6 runs (26 atoms, 120 k-points, spin-polarised): from 31 s (bands at 1 k-point) to 92 s (bands at 320 k-points) on 16 vCPUs (AMD EPYC), summing to 6.5 min.", "BoltzTraP2, band interpolation and Boltzmann transport (26 atoms, 8 bands, 594 irreducible k-points): 8 s on 4 vCPUs (Intel Xeon).", "Together these used 1.7 vCPU-hours."]}}